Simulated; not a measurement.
{"formula": "GeIrS4", "space_group": "C2/m", "property": "orbital make-up of the electronic states", "method": {"name": "r²SCAN+rVV10, with Löwdin's projections of the states", "program": "our DFT code", "known_error": "In our tests on 61 crystals, our DFT code and VASP agreed within 0.05 eV on a centre and 1 point on a share nine times in ten, but another choice of orbitals often changes a share by 10 to 60% of itself, and typically moves a centre by 0.1 eV, or by 0.3 for an early metal's d and 0.7 for a metal's p."}, "notes": ["Our DFT code projects the states on free atoms' orbitals, made orthogonal by Löwdin's method, and our own script averages over energy, so counts and shares are approximate.", "A shell's centre is the mean energy of the middle 80% of its filled states, over all its element's atoms, and its marks are the means around their 10% and 90% points. Its count includes its share of the bonds, so a formally empty shell has one too.", "Energies are from the Fermi level, and states are counted down to −12 eV, or −17 for Ge 4s, Ge 4p and S 3p. A shell may have gaps between its marks, so its centre is a mean and needn't be a level. Weight in a distant band can pull a mark far out, and the centre too.", "Densities of states are of both spins, and are converged to about 5%, except beside narrow peaks and in dips. Those at the Fermi level are averaged over about 0.1 eV, so beside a steep edge they take in its tail.", "The rest of the states lies in shells that aren't named, such as most elements' outer s, or in no orbital, as between the atoms. Most metals' empty p shells aren't projected on, so their neighbours' counts and shares take in part of that weight.", "These states are calculated without spin–orbit coupling, which would split Ir 5d."], "values": {"filled_shells": {"Ge 4s": {"electrons_per_atom": 1.3, "centre_eV": -8.86, "lower_mark_eV": -14.8, "upper_mark_eV": -3.0}, "Ge 4p": {"electrons_per_atom": 2.2, "centre_eV": null, "lower_mark_eV": null, "upper_mark_eV": -1.4}, "Ir 5d": {"electrons_per_atom": 7.4, "centre_eV": -2.95, "lower_mark_eV": -5.5, "upper_mark_eV": -0.5}, "S 3p": {"electrons_per_atom": 4.4, "centre_eV": -3.09, "lower_mark_eV": -6.2, "upper_mark_eV": -0.6}}, "states_at_the_fermi_level_per_eV_per_atom": 0.79, "mean_states_per_eV_per_atom_in_ranges_from_the_fermi_level": {"−1.5 to 0 eV": 0.82, "−0.3 to 0 eV": 0.7, "0 to 0.3 eV": 0.55, "0 to 1.5 eV": 0.11}, "shares_at_the_fermi_level_percent": {"S 3p": 64, "Ir 5d": 31, "Ge 4p": 2, "the rest": 3}, "states_at_the_fermi_level_per_eV_per_atom_of_its_element": {"Ge 4s": 0.014, "Ge 4p": 0.076, "Ir 5d": 1.46, "S 3p": 0.77}}, "structure": {"cell": {"a": 10.895, "b": 3.5, "c": 6.034, "beta": 99.09}, "sites": [["Ge", "2a", 0, 0, 0], ["Ir", "2d", 0, 0.5, 0.5], ["S", "4i", 0.1161, 0, 0.3694], ["S", "4i", 0.3788, 0, 0.1446]], "relaxed_in": "r²SCAN+rVV10", "starting_structure": "a calculated one from the Alexandria database"}, "ground_state": {"method": "r²SCAN+rVV10", "program": "our DFT code", "energy_above_hull_meV_per_atom": 90, "magnetic_order": "none"}, "notes_on_the_results": {"notes": ["Part of Ge 4p lies far down, among the s bands, which pull its lower mark down to −13.6 eV, and can pull its centre too, which comes out at −6.52 eV, so neither is given as a value.", "Within 1.5 eV of the Fermi level the density of states, per eV and atom and averaged over about 0.1 eV, is highest (1.05) at −0.85 eV. It stays above half of that from −2.93 to +0.18 eV, which reaches beyond those 1.5 eV. Within 1.5 eV of the Fermi level it is lowest (0.000) at +1.20 eV."]}, "run_times": {"this_property": ["Our DFT code, r²SCAN+rVV10 single point with density of states (6 atoms, 726 k-points, 4,400-point k-mesh for the density of states): 24 s on 16 vCPUs (AMD EPYC)."]}}